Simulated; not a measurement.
{"case": "N in place of Si at the interface of Y₃Si₅(0001) on Si(111)", "method": "The results below are calculated by density functional theory, and not measured. Each follows the name of its functional. The learned potential PET-MAD relaxed 205 starting structures. From its lowest, undistorted sites and displacements of the best, r²SCAN in our DFT code (PAW, 500 eV, Gaussian smearing of 0.1 eV) relaxed 27 to 0.02 eV/Å on a shifted 3×2 k-mesh, and gave the listed sites' values on 6×4. The slab has a dipole correction. Its two ends are held, at the distance that PET-MAD's relaxation or else the clean cell gave, unless r²SCAN's stress across it was over 0.3 GPa and so reset that. HSE06, also in our DFT code, ran on the whole cell at r²SCAN's structures. Its value is its difference from r²SCAN on 4×3, added to r²SCAN's. Taking that on 3×2 instead moves the energies and shifts that are given by up to 0.02 eV. For 1 of HSE06's sites our DFT code warned that a state with a gap or unpaired electrons might lie lower, which wasn't pursued. Band edges are the bulk crystal's in the same functional, placed in the cell by the potential at its atoms. For the lower density, only each region's lowest site, and any undistorted rival of a distorted one, were relaxed again by r²SCAN in a wider cell, with spin where they had it and values on 3×3. The meshes leave a change of under about 0.03 eV between the densities unresolved. A site has spin only where a moment is given. Nothing has spin–orbit coupling.", "check_against_measurements": "This method failed its check against measurements: r²SCAN missed 14 segregation and partition energies at silicides and germanides by 0.46 eV (root mean square), against 0.28 eV for guessing zero, though nearly all of those rest on one study each and about half weren't at equilibrium. Its shifts at the lowest site missed 22 measured changes in the effective barrier, mostly at unknown densities of dopant, by 0.26 eV, against 0.29 eV for guessing no change, and had the right sign for only 11 of the 15 that were 0.1 eV or more. No measurement tested the segregation energy from the semiconductor's interior, which site is lowest, the barriers themselves, or any value in HSE06 or at the lower density.", "numerical_checks": "In 24 cases at contacts, r²SCAN single points in VASP came within 0.08 eV of our DFT code's for one segregation energy each and any shift, and a finer k-mesh moved those by up to 0.04 eV. A longer search found no lower site for that energy but for a form of Se in Si that only a dense sheet can take. A slab thinner by a fifth moved four dopants' energies at one contact by up to 0.07 eV from the semiconductor's interior and 0.13 eV from the metal's.", "limits": "This is one ordered interface at 0 K, with one dopant atom in each cell. It has no steps, dislocations, vacancies, clusters or second phases, which can dominate a real sample, and nothing tests whether so much of the dopant would dissolve.", "interface": "Calculated figures here are r²SCAN's, unless another method is named. Y₃Si₅ (AlB₂ type with ordered vacancies, space group P-62m, with a = 6.64 and c = 4.16 Å before straining) is laid with its (0001) face on Si(111), and its [−1 0 1 0] direction along the semiconductor's [1 0 −1]. The semiconductor has r²SCAN's own lattice, and the contact is strained to fit it, by +0.4% both along that direction and across it. This orientation was picked because it fits a small cell, and needn't be the one in which a real film grows. The Si ends in a plane of 6 Si. The next plane has 6 Y, and the one over it 10 Si. The bonds from the semiconductor to the contact, up to 1.2 times the sum of the covalent radii, are 24 Si–Y of 3.02 to 3.09 Å. The slab has 29 Å of the semiconductor under 14 Å of the contact. The contact's far face is held on the strained crystal's sites, and is bare. Hydrogen closes every bond of the semiconductor's far face. The learned potential PET-MAD searched over where each crystal ends and how the two lie, with single atoms of Y and Si added or removed, and r²SCAN relaxed 4 of its lowest structures. The lowest of those was taken. Short anneals with that potential then found no lower arrangement of the same atoms. The search may have missed a lower structure, and kept only abrupt ones, so any mixing or further reaction of the two crystals is left out. The structure wasn't compared with a measured one.", "definitions": "The segregation energy is that of the cell with N on the lowest site found at the interface, less that with it on the lowest found in one side's interior, both in place of Si. It is negative where the dopant prefers the interface, which reaches from about 4.5 Å under the boundary to 4.1 Å over it. The boundary is the height at which Si, below, meets Y₃Si₅. The energies in sites count from that lowest site at the interface. Every cell is neutral and has one dopant, so in an interior too the dopants form a sheet. Its carriers can pass to the other side, 1 to 2 nm away, so that reference isn't a bulk crystal's at a set Fermi level. The shift is the doped cell's barrier for electrons less the clean cell's, from the electrostatic potential at the deep atoms of each side, so that it includes any band bending in the first 1 to 2 nm. The barrier for holes changes by as much the other way. A barrier lies between the Fermi level and a band edge of bulk Si, and is negative where the Fermi level is in that band. N was also tried in place of Y or as an interstitial, with DFT only where the potential put that near the lowest. Sites that replace different atoms are compared at the chemical potentials that the crystals Si and Y₃Si₅ set.", "warnings": ["Some of these results are doubtful; see the notes after them."], "dopant_density_in_1e14_per_cm2": 1.3, "segregation_energy_eV": {"from the interior of Si": {"r2SCAN": -1.81, "HSE06": -1.85}, "from the interior of Y₃Si₅": {"r2SCAN": -0.83, "HSE06": -0.9}}, "electron_barrier_shift_eV": {"r2SCAN": 0.0, "HSE06": 0.0}, "lowest_site_at_the_interface": {"relaxed_in": "r2SCAN", "place": "the interface", "sort": "in place of Si", "height_over_the_boundary_A": 1.5, "neighbours": "1 Si at 1.75 Å and 3 Y at 2.16 to 2.29 Å", "replaces_atom": 121, "moved_off_that_site_A": 1.7, "largest_move_of_another_atom_A": 2.1}, "partition_energy_eV": {"inside Y₃Si₅ less inside Si": {"r2SCAN": -0.98, "HSE06": -0.95}}, "barriers_eV": {"r2SCAN": {"clean": {"for electrons": 0.1, "for holes": 0.68}, "doped": {"for electrons": 0.1, "for holes": 0.68}}, "HSE06": {"clean": {"for electrons": 0.19, "for holes": 0.96}, "doped": {"for electrons": 0.19, "for holes": 0.96}}}, "at_a_lower_density_in_r2SCAN": {"dopant_density_in_1e14_per_cm2": 0.65, "segregation_energy_eV": {"from the interior of Si": -1.94, "from the interior of Y₃Si₅": -0.99}, "electron_barrier_shift_eV": -0.01, "neighbours_at_the_interface": "1 Si at 1.75 Å and 3 Y at 2.17 to 2.29 Å"}, "over_all_sorts_of_site_in_r2SCAN": {"lowest_sort": {"at the interface": "as an interstitial", "inside Si": "as an interstitial", "inside Y₃Si₅": "as an interstitial"}, "segregation_energy_eV": {"from the interior of Si": -2.79, "from the interior of Y₃Si₅": -1.03}, "electron_barrier_shift_eV": -0.02}, "sites": [{"relaxed_in": "r2SCAN", "place": "the interior of Si", "sort": "as an interstitial", "height_over_the_boundary_A": -15.7, "neighbours": "2 Si at 1.64 to 1.65 Å", "moment_muB": {"r2SCAN": 1.7}, "counts_as_the_interface": false, "energy_eV": {"r2SCAN": 1.76}, "raises_the_upper_ends_levels_against_the_lowers_by_eV": {"r2SCAN": -0.7}}, {"relaxed_in": "r2SCAN", "place": "the interior of Si", "sort": "in place of Si", "height_over_the_boundary_A": -14.7, "neighbours": "3 Si at 1.83 to 1.84 Å", "replaces_atom": 52, "moved_off_that_site_A": 0.6, "counts_as_the_interface": false, "energy_eV": {"r2SCAN": 1.81, "HSE06": 1.85}, "raises_the_upper_ends_levels_against_the_lowers_by_eV": {"r2SCAN": -0.36}}, {"relaxed_in": "r2SCAN", "place": "the interior of Si", "sort": "in place of Si", "height_over_the_boundary_A": -14.7, "neighbours": "3 Si at 1.84 to 1.85 Å", "replaces_atom": 52, "moved_off_that_site_A": 0.6, "counts_as_the_interface": false, "energy_eV": {"r2SCAN": 1.86}, "raises_the_upper_ends_levels_against_the_lowers_by_eV": {"r2SCAN": -0.32}}, {"relaxed_in": "r2SCAN", "place": "the interior of Si", "sort": "in place of Si", "height_over_the_boundary_A": -14.5, "neighbours": "4 Si at 1.98 to 2.08 Å", "replaces_atom": 52, "counts_as_the_interface": false, "energy_eV": {"r2SCAN": 1.96}, "raises_the_upper_ends_levels_against_the_lowers_by_eV": {"r2SCAN": -0.11}}, {"relaxed_in": "r2SCAN", "place": "the sixth atomic layer of Si", "sort": "in place of Si", "height_over_the_boundary_A": -8.4, "neighbours": "3 Si at 1.83 to 1.84 Å", "replaces_atom": 56, "moved_off_that_site_A": 0.6, "counts_as_the_interface": false, "energy_eV": {"r2SCAN": 1.74}, "raises_the_upper_ends_levels_against_the_lowers_by_eV": {"r2SCAN": -0.35}}, {"relaxed_in": "r2SCAN", "place": "the third atomic layer of Si", "sort": "in place of Si", "height_over_the_boundary_A": -4.9, "neighbours": "3 Si at 1.84 to 1.86 Å", "replaces_atom": 104, "moved_off_that_site_A": 0.6, "counts_as_the_interface": true, "energy_eV": {"r2SCAN": 1.5, "HSE06": 1.46}, "electron_barrier_shift_eV": {"r2SCAN": 0.15, "HSE06": 0.19}}, {"relaxed_in": "r2SCAN", "place": "the first atomic layer of Si", "sort": "in place of Si", "height_over_the_boundary_A": -1.6, "neighbours": "3 Si at 1.89 to 1.91 Å", "replaces_atom": 106, "moved_off_that_site_A": 0.5, "counts_as_the_interface": true, "energy_eV": {"r2SCAN": 1.65}, "electron_barrier_shift_eV": {"r2SCAN": 0.08}}, {"relaxed_in": "r2SCAN", "place": "the interface", "sort": "as an interstitial", "height_over_the_boundary_A": 0.3, "neighbours": "1 Si at 1.71 Å and 3 Y at 2.25 to 2.29 Å", "counts_as_the_interface": true, "energy_eV": {"r2SCAN": -1.03, "HSE06": -1.04}, "electron_barrier_shift_eV": {"r2SCAN": -0.02, "HSE06": -0.04}}, {"relaxed_in": "r2SCAN", "place": "the interface", "sort": "in place of Si", "height_over_the_boundary_A": 1.5, "neighbours": "1 Si at 1.75 Å and 3 Y at 2.16 to 2.29 Å", "replaces_atom": 121, "moved_off_that_site_A": 1.7, "largest_move_of_another_atom_A": 2.1, "counts_as_the_interface": true, "energy_eV": {"r2SCAN": 0.0, "HSE06": 0.0}, "electron_barrier_shift_eV": {"r2SCAN": 0.0, "HSE06": 0.0}}, {"relaxed_in": "r2SCAN", "place": "the interior of Y₃Si₅", "sort": "in place of Si", "height_over_the_boundary_A": 8.4, "neighbours": "1 Si at 1.74 Å and 3 Y at 2.23 to 2.39 Å", "replaces_atom": 149, "moved_off_that_site_A": 1.4, "counts_as_the_interface": false, "energy_eV": {"r2SCAN": 0.91}}, {"relaxed_in": "r2SCAN", "place": "the interior of Y₃Si₅", "sort": "in place of Si", "height_over_the_boundary_A": 8.4, "neighbours": "1 Si at 1.74 Å and 3 Y at 2.23 to 2.34 Å", "replaces_atom": 151, "moved_off_that_site_A": 1.3, "largest_move_of_another_atom_A": 0.6, "counts_as_the_interface": false, "energy_eV": {"r2SCAN": 0.83, "HSE06": 0.9}}, {"relaxed_in": "r2SCAN", "place": "the interior of Y₃Si₅", "sort": "as an interstitial", "height_over_the_boundary_A": 8.8, "neighbours": "1 Si at 1.72 Å and 3 Y at 2.20 to 2.45 Å", "counts_as_the_interface": false, "energy_eV": {"r2SCAN": 0.01}}, {"relaxed_in": "r2SCAN", "place": "the interior of Y₃Si₅", "sort": "as an interstitial", "height_over_the_boundary_A": 9.3, "neighbours": "2 Si at 1.84 to 1.86 Å and 3 Y at 2.29 to 2.57 Å", "counts_as_the_interface": false, "energy_eV": {"r2SCAN": 0.0}}], "change_in_an_electrons_potential_energy": {"about": "In r²SCAN, with the dopant on that lowest site: the median over the other atoms in slices of 4 Å, against the deep atoms of Si.", "height_over_the_boundary_A": [-30, -27, -22, -17, -14, -10, -6, -2, 2, 6, 11, 15], "eV": [0.0, 0.0, 0.0, 0.0, 0.0, 0.0, 0.0, 0.01, 0.08, 0.08, 0.01, -0.01]}, "structures": {"about": "Cartesian positions in Å, both relaxed in r²SCAN. The doped one has the lowest site at the interface, and began from PET-MAD's relaxed structure. Atoms count from 1.", "cell": [[0.0, 6.6678, 0.0], [-11.5489, 0.0, 0.0], [0.0, 0.0, 60.2262]], "boundary_z": 38.19, "held_atoms": [1, 2, 8, 9, 15, 16, 22, 23, 29, 30, 36, 37, 43, 44, 45, 46, 47, 48, 162, 163, 164, 165, 166, 167, 168, 169, 183, 184, 185, 186, 187, 188, 189, 190], "clean": ["Si -1.926 3.339 7.995", "Si -0.001 4.450 8.755", "Si 0.000 4.450 11.110", "Si -9.624 5.561 11.897", "Si -9.623 5.561 14.254", "Si -7.699 0.004 15.040", "Si -7.698 0.004 17.397", "Si -3.851 0.005 7.995", "Si -1.926 1.116 8.755", "Si -1.925 1.116 11.110", "Si 0.000 2.227 11.897", "Si 0.001 2.227 14.254", "Si -9.623 3.338 15.040", "Si -9.623 3.338 17.397", "Si -9.625 3.339 7.995", "Si -7.700 4.450 8.755", "Si -7.699 4.450 11.110", "Si -5.774 5.561 11.897", "Si -5.774 5.561 14.254", "Si -3.849 0.004 15.040", "Si -3.848 0.004 17.397", "Si -0.001 0.005 7.995", "Si -9.625 1.116 8.755", "Si -9.624 1.116 11.110", "Si -7.699 2.227 11.897", "Si -7.699 2.227 14.254", "Si -5.774 3.338 15.040", "Si -5.773 3.338 17.397", "Si -5.775 3.339 7.995", "Si -3.850 4.450 8.755", "Si -3.850 4.450 11.110", "Si -1.925 5.561 11.897", "Si -1.924 5.561 14.254", "Si 0.001 0.004 15.040", "Si 0.001 0.004 17.397", "Si -7.700 0.005 7.995", "Si -5.776 1.116 8.755", "Si -5.775 1.116 11.110", "Si -3.850 2.227 11.897", "Si -3.849 2.227 14.254", "Si -1.924 3.338 15.040", "Si -1.923 3.338 17.397", "H -1.925 3.338 6.500", "H -3.851 0.006 6.500", "H -9.625 3.338 6.500", "H -0.001 0.005 6.500", "H -5.775 3.339 6.500", "H -7.701 0.005 6.500", "Si -5.773 1.115 18.184", "Si -5.772 1.115 20.541", "Si -3.848 2.226 21.327", "Si -3.847 2.226 23.685", "Si -1.922 3.337 24.471", "Si -1.921 3.337 26.828", "Si 0.004 4.448 27.614", "Si -11.545 4.448 29.972", "Si -9.620 5.558 30.758", "Si -7.698 4.449 18.184", "Si -7.697 4.449 20.541", "Si -5.772 5.560 21.327", "Si -5.772 5.560 23.685", "Si -3.847 0.003 24.471", "Si -3.846 0.003 26.829", "Si -1.921 1.114 27.614", "Si -1.921 1.114 29.972", "Si 0.004 2.225 30.758", "Si -1.923 1.115 18.184", "Si -1.923 1.115 20.541", "Si 0.002 2.226 21.327", "Si 0.003 2.226 23.685", "Si -9.621 3.337 24.471", "Si -9.621 3.337 26.829", "Si -7.696 4.448 27.614", "Si -7.695 4.448 29.972", "Si -5.770 5.558 30.758", "Si -3.848 4.449 18.184", "Si -3.848 4.449 20.541", "Si -1.923 5.560 21.327", "Si -1.922 5.560 23.685", "Si 0.003 0.003 24.471", "Si 0.003 0.003 26.829", "Si -9.621 1.114 27.614", "Si -9.620 1.114 29.972", "Si -7.695 2.225 30.756", "Si -9.623 1.115 18.184", "Si -9.622 1.115 20.541", "Si -7.697 2.226 21.327", "Si -7.697 2.226 23.685", "Si -5.772 3.337 24.471", "Si -5.771 3.337 26.829", "Si -3.846 4.448 27.614", "Si -3.846 4.447 29.972", "Si -1.921 5.559 30.756", "Si 0.001 4.449 18.184", "Si 0.002 4.449 20.541", "Si -9.622 5.560 21.327", "Si -9.621 5.560 23.685", "Si -7.696 0.003 24.471", "Si -7.696 0.003 26.828", "Si -5.771 1.114 27.614", "Si -5.770 1.114 29.972", "Si -3.846 2.225 30.758", "Si -5.770 5.557 33.117", "Si -3.844 6.668 33.892", "Si -3.843 6.671 36.235", "Si -1.920 1.111 37.129", "Si -1.920 5.558 33.113", "Si 0.004 6.668 33.892", "Si -11.545 6.671 36.235", "Si -9.614 1.116 37.134", "Si -3.845 2.224 33.117", "Si -1.920 3.336 33.891", "Si -1.920 3.338 36.233", "Si 0.000 4.450 37.134", "Y -11.506 0.024 39.259", "Y -3.881 0.023 39.259", "Y -1.919 3.292 39.259", "Si -9.343 1.272 41.312", "Si -6.043 1.271 41.312", "Si -1.919 0.796 41.310", "Si -3.844 2.220 41.227", "Si -11.543 2.221 41.227", "Y -11.438 0.060 43.353", "Y -3.948 0.059 43.353", "Y -1.919 3.213 43.356", "Si -11.544 2.224 33.117", "Si -9.618 3.334 33.892", "Si -9.618 3.337 36.235", "Si -7.694 4.445 37.129", "Si -7.695 2.224 33.113", "Si -5.771 3.334 33.892", "Si -5.770 3.337 36.235", "Si -3.839 4.450 37.134", "Si -9.620 5.557 33.117", "Si -7.695 0.002 33.891", "Si -7.694 0.004 36.233", "Si -5.774 1.116 37.134", "Y -5.732 3.357 39.259", "Y -9.656 3.358 39.259", "Y -7.694 6.626 39.259", "Si -3.569 4.605 41.312", "Si -0.269 4.606 41.312", "Si -7.694 4.129 41.310", "Si -9.618 5.555 41.227", "Si -5.769 5.554 41.227", "Y -5.664 3.393 43.353", "Y -9.723 3.394 43.353", "Y -7.693 6.547 43.356", "Si -3.569 4.603 45.432", "Si -0.268 4.604 45.432", "Si -7.693 4.135 45.438", "Si -9.620 5.554 45.422", "Si -5.766 5.553 45.422", "Y -5.667 3.388 47.500", "Y -9.718 3.389 47.500", "Y -7.692 6.550 47.497", "Si -3.565 4.604 49.577", "Si -0.271 4.605 49.577", "Si -7.692 4.119 49.581", "Si -9.618 5.551 49.599", "Si -5.767 5.551 49.599", "Y -5.673 3.384 51.653", "Y -9.710 3.384 51.653", "Y -7.692 6.556 51.653", "Si -3.569 4.599 53.726", "Si -0.265 4.599 53.726", "Si -7.692 4.126 53.726", "Si -9.617 5.553 53.726", "Si -5.767 5.553 53.726", "Si -9.343 1.270 45.432", "Si -6.042 1.269 45.432", "Si -1.918 0.801 45.438", "Si -3.845 2.219 45.422", "Si -11.540 2.220 45.422", "Y -11.441 0.055 47.500", "Y -3.944 0.055 47.500", "Y -1.918 3.217 47.497", "Si -9.339 1.271 49.577", "Si -6.045 1.270 49.577", "Si -1.917 0.785 49.581", "Si -3.843 2.217 49.599", "Si -11.541 2.217 49.599", "Y -11.447 0.050 51.653", "Y -3.936 0.050 51.653", "Y -1.917 3.222 51.653", "Si -9.344 1.265 53.726", "Si -6.040 1.265 53.726", "Si -1.917 0.792 53.726", "Si -3.842 2.219 53.726", "Si -11.541 2.219 53.726"], "doped": ["Si -1.926 3.339 7.947", "Si -0.001 4.450 8.707", "Si -0.008 4.446 11.061", "Si -9.633 5.557 11.848", "Si -9.638 5.554 14.204", "Si -7.714 -0.003 14.990", "Si -7.719 -0.006 17.347", "Si -3.851 0.005 7.947", "Si -1.926 1.116 8.707", "Si -1.933 1.112 11.061", "Si -0.009 2.223 11.848", "Si -0.014 2.220 14.204", "Si -9.639 3.331 14.990", "Si -9.644 3.328 17.347", "Si -9.625 3.339 7.947", "Si -7.700 4.450 8.707", "Si -7.707 4.446 11.061", "Si -5.783 5.557 11.848", "Si -5.788 5.554 14.204", "Si -3.864 -0.003 14.990", "Si -3.870 -0.006 17.347", "Si -0.001 0.005 7.947", "Si -9.625 1.116 8.707", "Si -9.632 1.113 11.061", "Si -7.708 2.223 11.848", "Si -7.713 2.220 14.204", "Si -5.789 3.331 14.990", "Si -5.795 3.328 17.347", "Si -5.775 3.339 7.947", "Si -3.850 4.450 8.706", "Si -3.857 4.446 11.061", "Si -1.933 5.557 11.848", "Si -1.939 5.554 14.204", "Si -0.015 -0.003 14.990", "Si -0.020 -0.006 17.347", "Si -7.700 0.005 7.947", "Si -5.776 1.116 8.707", "Si -5.782 1.113 11.061", "Si -3.858 2.223 11.848", "Si -3.864 2.220 14.204", "Si -1.940 3.331 14.990", "Si -1.945 3.328 17.347", "H -1.925 3.338 6.452", "H -3.851 0.006 6.452", "H -9.625 3.338 6.452", "H -0.001 0.005 6.452", "H -5.775 3.339 6.452", "H -7.701 0.005 6.452", "Si -5.795 1.104 18.133", "Si -5.801 1.101 20.490", "Si -3.876 2.212 21.275", "Si -3.882 2.209 23.632", "Si -1.958 3.319 24.419", "Si -1.963 3.315 26.776", "Si -0.040 4.426 27.562", "Si -11.596 4.422 29.919", "Si -9.668 5.529 30.695", "Si -7.720 4.438 18.133", "Si -7.725 4.435 20.490", "Si -5.801 5.546 21.276", "Si -5.807 5.543 23.633", "Si -3.882 -0.014 24.418", "Si -3.888 -0.017 26.776", "Si -1.964 1.092 27.563", "Si -1.969 1.089 29.922", "Si -0.046 2.200 30.707", "Si -1.946 1.104 18.133", "Si -1.951 1.101 20.490", "Si -0.027 2.212 21.276", "Si -0.032 2.209 23.633", "Si -9.657 3.320 24.419", "Si -9.662 3.316 26.777", "Si -7.736 4.427 27.559", "Si -7.740 4.423 29.915", "Si -5.818 5.534 30.706", "Si -3.871 4.438 18.133", "Si -3.876 4.435 20.490", "Si -1.952 5.546 21.276", "Si -1.957 5.543 23.633", "Si -0.033 -0.015 24.419", "Si -0.038 -0.018 26.777", "Si -9.663 1.093 27.562", "Si -9.669 1.089 29.920", "Si -7.745 2.201 30.702", "Si -9.645 1.104 18.133", "Si -9.650 1.101 20.490", "Si -7.726 2.212 21.276", "Si -7.731 2.209 23.633", "Si -5.807 3.319 24.418", "Si -5.811 3.316 26.775", "Si -3.888 4.428 27.561", "Si -3.892 4.427 29.918", "Si -1.970 5.534 30.712", "Si -0.021 4.438 18.133", "Si -0.026 4.435 20.490", "Si -9.651 5.546 21.276", "Si -9.656 5.543 23.634", "Si -7.732 -0.014 24.419", "Si -7.737 -0.017 26.776", "Si -5.813 1.093 27.563", "Si -5.817 1.090 29.921", "Si -3.893 2.205 30.703", "Si -5.822 5.532 33.066", "Si -3.901 6.656 33.839", "Si -3.909 6.677 36.182", "Si -1.927 1.060 37.056", "Si -1.974 5.530 33.074", "Si -0.039 6.633 33.835", "Si -11.581 6.616 36.177", "Si -9.675 1.074 37.097", "Si -3.897 2.206 33.060", "Si -1.974 3.306 33.856", "Si -1.975 3.308 36.208", "Si -0.059 4.414 37.117", "Y -11.507 0.008 39.266", "Y -3.846 -0.025 39.200", "Y -2.039 3.161 39.311", "Si -9.358 1.204 41.291", "Si -3.922 2.205 41.378", "Si -1.885 0.746 41.411", "N -4.047 2.102 39.640", "Si -11.528 2.192 41.236", "Y -11.418 0.041 43.360", "Y -3.954 0.087 43.396", "Y -1.879 3.233 43.354", "Si -11.602 2.193 33.066", "Si -9.677 3.301 33.842", "Si -9.699 3.293 36.189", "Si -7.786 4.414 37.067", "Si -7.751 2.196 33.059", "Si -5.827 3.306 33.839", "Si -5.847 3.296 36.186", "Si -3.908 4.451 37.038", "Si -9.674 5.520 33.050", "Si -7.756 -0.031 33.825", "Si -7.773 -0.034 36.164", "Si -5.890 1.069 37.098", "Y -5.706 3.419 39.198", "Y -9.688 3.326 39.241", "Y -7.741 6.527 39.223", "Si -3.571 4.685 41.382", "Si -0.276 4.573 41.304", "Si -7.649 4.139 41.286", "Si -9.618 5.499 41.215", "Si -5.784 5.712 41.248", "Y -5.624 3.471 43.375", "Y -9.686 3.368 43.347", "Y -7.700 6.506 43.359", "Si -3.568 4.615 45.445", "Si -0.235 4.587 45.433", "Si -7.683 4.122 45.433", "Si -9.599 5.541 45.416", "Si -5.768 5.563 45.436", "Y -5.660 3.397 47.496", "Y -9.713 3.390 47.499", "Y -7.685 6.551 47.488", "Si -3.566 4.606 49.576", "Si -0.261 4.603 49.576", "Si -7.689 4.121 49.580", "Si -9.613 5.553 49.598", "Si -5.765 5.553 49.605", "Y -5.673 3.384 51.653", "Y -9.710 3.384 51.653", "Y -7.692 6.556 51.653", "Si -3.569 4.599 53.726", "Si -0.265 4.599 53.726", "Si -7.692 4.126 53.726", "Si -9.617 5.553 53.726", "Si -5.767 5.553 53.726", "Si -9.328 1.267 45.431", "Si -6.054 1.294 45.362", "Si -1.907 0.816 45.449", "Si -3.838 2.243 45.421", "Si -11.523 2.214 45.421", "Y -11.425 0.056 47.499", "Y -3.951 0.072 47.498", "Y -1.912 3.215 47.498", "Si -9.338 1.270 49.578", "Si -6.039 1.273 49.566", "Si -1.916 0.785 49.578", "Si -3.840 2.220 49.602", "Si -11.537 2.215 49.599", "Y -11.447 0.050 51.653", "Y -3.936 0.050 51.653", "Y -1.917 3.222 51.653", "Si -9.344 1.265 53.726", "Si -6.040 1.265 53.726", "Si -1.917 0.792 53.726", "Si -3.842 2.219 53.726", "Si -11.541 2.219 53.726"]}, "notes_on_the_results": {"warnings": ["At the interface r²SCAN puts N 1.03 eV lower as an interstitial, so the main values aren't those of its lowest site.", "Inside Y₃Si₅, r²SCAN puts N 0.82 eV lower as an interstitial, so the main value from there isn't counted from its lowest site.", "In r²SCAN the segregation energy from Y₃Si₅ changes by −0.16 eV at the lower density, so the main value isn't a lone dopant's.", "1 of the relaxed structures had rearranged the cell in a way that also lowers the clean one, and was set aside. So the clean structure isn't the lowest of its composition."]}, "run_times": ["r²SCAN relaxation in our DFT code, 35 runs (190 to 191 atoms): 120 to 814 s each on 16 vCPUs (AMD EPYC).", "search of the dopant's sites with the learned potential PET-MAD (190 atoms): 747 s on 16 vCPUs (AMD EPYC).", "r²SCAN single point in our DFT code, 32 runs (2 to 191 atoms): 3 to 625 s each on 16 vCPUs (AMD EPYC).", "run in our DFT code that needed a larger machine, 3 runs (190 to 191 atoms): 551 to 1,018 s each on 32 vCPUs (AMD EPYC).", "r²SCAN single point in our DFT code, 3 runs (190 to 191 atoms): 566 to 1,928 s each on 60 vCPUs (AMD EPYC, Intel Xeon).", "run in our DFT code that needed a larger machine (190 atoms): 818 s on 16 vCPUs (AMD EPYC).", "r²SCAN relaxation in our DFT code, 6 runs (190 to 380 atoms): 235 to 458 s each on 32 vCPUs (AMD EPYC).", "HSE06 single point in our DFT code, 6 runs (190 to 191 atoms): 306 to 502 s each on 60 vCPUs (Intel Xeon).", "HSE06 single point in our DFT code, 6 runs (190 to 191 atoms): 172 to 289 s each on 32 vCPUs (AMD EPYC).", "HSE06 single point in our DFT code (2 atoms): 7 s on 16 vCPUs (AMD EPYC).", "r²SCAN single point in our DFT code, 5 runs (380 atoms): 298 to 535 s each on 32 vCPUs (AMD EPYC).", "r²SCAN band edges of a bulk crystal in our DFT code, 2 runs (2 atoms): 5 s each on 16 vCPUs (AMD EPYC).", "HSE06 band edges of a bulk crystal in our DFT code (2 atoms): 7 s on 16 vCPUs (AMD EPYC)."]}